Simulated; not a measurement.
{"formula": "Li2NpMo2O10", "space_group": "P-1", "property": "magnetic ordering temperature, exchange couplings and magnons", "method": {"name": "r²SCAN+U (U = 1 eV on Np and 2.7 eV on Mo) fit to collinear orders' energies, with a classical Monte Carlo", "program": "The DFT code and UppASD 6.0.2", "known_error": "Our tests had too few crystals with such spins to give its error."}, "notes": ["These values belong to the calculated collinear order, which may well not be the real one, and another order would have others.", "The couplings are from the energies of collinear orders, with the relaxed crystal held. 14 runs were made, in cells of up to 30 atoms. The k-meshes have 24 points.", "The Curie–Weiss temperature is much rougher than an ordering temperature, and can have the wrong sign where couplings compete.", "With the same couplings, quantum spins S would have mean-field and Curie–Weiss temperatures (S + 1)/S times as large as these classical ones.", "With a U the couplings and magnons may still be too strong. Classical spins order too low, which can hide that in the temperature.", "The remaining notes are on the crystal's structure and ground state.", "The ground state's moments on neptunium are the spins alone, without the orbital moments that spin–orbit coupling brings. The real moments on neptunium, and their order, may be quite different, or they may vanish.", "With spin–orbit coupling a gap in r²SCAN+U is usually too narrow, so it needn't be nearer the real one than the gap without.", "r²SCAN+U can choose the wrong magnetic order, or give one to a crystal that really has none."], "caution": "Some of these results are doubtful; see the notes after them.", "structure": {"cell": {"a": 5.374, "b": 5.769, "c": 8.237, "alpha": 107.82, "beta": 100.82, "gamma": 104.45}, "sites": [["Li", "2i", 0.4748, 0.2148, 0.4281], ["Np", "1a", 0, 0, 0], ["Mo", "2i", 0.0819, 0.3459, 0.696], ["O", "2i", 0.0193, 0.6245, 0.8237], ["O", "2i", 0.2116, 0.207, 0.8462], ["O", "2i", 0.2209, 0.8754, 0.4558], ["O", "2i", 0.3066, 0.4359, 0.5807], ["O", "2i", 0.3067, 0.0555, 0.1561]], "relaxed_in": "r²SCAN+U (U = 1 eV on Np and 2.7 eV on Mo)", "starting_structure": "a guess, made by putting other elements into another crystal's structure, and relaxing or resizing it with learned potentials"}, "values": {"curie_temperature_K": null}, "ground_state": {"method": "r²SCAN+U", "program": "dft", "energy_above_hull_meV_per_atom": 0, "magnetic_order": "ferromagnetic", "kind_of_order_is_decided_in_this_method": false}, "notes_on_the_results": {"notes": ["Because of the f moments of Np, none of the figures below is given as a value.", "They are fitted to E = −Σ J e·e over pairs of unit vectors, so a positive J favours parallel spins. There are 7 couplings, out to 8.9 Å, which take in those of longer bonds. The fit has no separate term for one bond within that reach, at 8.81 Å, so its coupling is either missing or taken in by others. They have as many terms as there are energies, so nothing tests the fit. The spins are Np 1.0 μB, by the orders' net moments. Spin–orbit coupling is left out, and the functional describes the f moments of Np badly, so what follows may be far from the truth.", "The chief couplings in meV, each with the first atom's number of such neighbours: Np–Np +0.01 (2 at 5.37 Å), −0.01 (2 at 5.77 Å), 0.00 (2 at 6.83 Å), 0.00 (2 at 8.24 Å), 0.00 (2 at 8.30 Å), 0.00 (2 at 8.49 Å), 0.00 (2 at 8.95 Å).", "All of one atom's couplings add up to: Np −0.01 meV.", "Cooled in UppASD, the model ends in another collinear order, 0.02 meV per spin below this order. In that state the Np–Np pairs at 5.77 Å that are parallel in this order have a mean cosine of −1.00, and the Np–Np pairs at 6.83 Å that are parallel in this order have a mean cosine of −1.00.", "In a classical Monte Carlo (UppASD) the cooled state orders at 0.07 K, against 0.13 K in mean field. That state isn't the collinear order that was calculated. The Curie–Weiss temperature is −0.04 K for these classical spins.", "The remaining notes are on the crystal's structure and ground state.", "The magnetic order is undecided, since the lowest states are too close to rank with confidence.", "The gap depends on the order: in r²SCAN+U and on the same k-points, another state, with opposed spins and no net moment, has a gap that is 0.09 eV wider."]}, "run_times": {"this_property": ["r²SCAN+U single point, 14 runs (30 atoms, 24 k-points, spin-polarised): 27 to 74 s each on 16 vCPUs, summing to 9.9 min.", "UppASD, classical Heisenberg Monte Carlo temperature scan with the model's ground state (1 spin and 7 couplings per cell, supercells of some thousands of spins): 51 s on 16 vCPUs (AMD EPYC).", "Together these used 2.9 vCPU-hours."]}}